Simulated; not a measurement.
{"formula": "LaZn", "space_group": "Cmcm", "property": "magnetic ground state among collinear orders", "method": {"name": "r²SCAN", "program": "dft", "known_error": "On metals with no moment on V to Ni or in an f shell in our tests, it told rightly whether a magnet has a net moment or is an antiferromagnet in 4 of 7, gave moments to 7 of 18 that have no magnetic order, and made weak magnets' moments several times too large. Its competing phases and elements may have used any of our builds. Put on one zero, their energies agreed within 0.13 meV per atom in nine of ten, but about one magnetic run in fifty ended in another state."}, "notes": ["The moments are spins alone, and a site's is that within a sphere whose radius is about 0.4 of its atom's shortest bond.", "The polarisation is averaged over about 0.1 eV."], "caution": "Some of these results are doubtful; see the notes after them.", "structure": {"cell": {"a": 3.829, "b": 12.353, "c": 4.553}, "sites": [["La", "4c", 0, 0.1508, 0.25], ["Zn", "4c", 0, 0.4405, 0.25]], "relaxed_in": "r²SCAN", "starting_structure": "a calculated one from the Alexandria database"}, "values": {"magnetic_order": "ferromagnetic", "kind_of_order_is_decided_in_this_method": false, "net_moment_μB_per_formula_unit": 0.26, "magnetisation_T": 0.057, "site_moments_μB": {"La": 0.12}, "spin_polarisation_at_fermi_level_percent": 3, "list_of_orders": [{"order": "parallel spins", "energy_meV_per_magnetic_atom": -2.9}, {"order": "no moments", "energy_meV_per_magnetic_atom": 0}]}, "ground_state": {"method": "r²SCAN", "program": "dft", "energy_above_hull_meV_per_atom": 41}, "notes_on_the_results": {"notes": ["By their coarse meshes of k-points, the list's energies can be several meV off.", "The crystal lies 41 meV per atom above another structure of this formula, a measured one (COD 9008827) in space group Pm-3m.", "The magnetic order is undecided, since the lowest states are too close to rank with confidence. The values are for one of them. DFT often gives a metal weak moments that the real one lacks, so this one's may not be real.", "No state is clearly lower than this one, of those found from eight collinear starts. The list's distances and energies, per La, are from rougher runs with fewer k-points, on the structure relaxed from parallel spins. With the two compared states relaxed and with the full k-points, the best other state lies 2.5 meV per La higher. One rougher run, whose opposed spins are slight within the atomic spheres, ended 1.6 meV per La below parallel spins, and isn't counted among the other states."]}}